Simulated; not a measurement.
{"material": "amorphous Hf₀.₅Zr₀.₅O₁.₇₁N₀.₁₉ on Si", "family": "amorphous insulators on silicon, germanium and other cubic channels", "design": {"channel": "Si", "host": "Hf", "guest": "Zr", "share": 0.5, "nitrogen": 0.1}, "what": "one periodic stack of amorphous Hf₀.₅Zr₀.₅O₁.₇₁N₀.₁₉ and Si(001), with two interfaces", "formula": "Hf19Zr19N8O80Si88", "method": "A stack is periodic, with two abrupt interfaces on Si(001), and has no native oxide, interlayer, hydrogen or fixed charge. The insulator has just enough extra anions to take the electrons of the faces' cut bonds. The insulator was melted and quenched between the faces by the learned potential PET-MAD, with every mass set to 25 u, under restraints that keep the channel whole, its back bonds free of anions, the anions apart and the film unpolarised. Then r²SCAN relaxed it for up to about eight steps at one k-point, with the channel's inner planes held, and lined up the two sides by the potentials at their atoms. The insulator's edges are medians over 6 cells of the glass alone, which PET-MAD quenched and r²SCAN relaxed. They are from PBE0 with 1/ε∞ of exact exchange, in one snapshot of PET-MAD's zero-point and 300 K vibrations. The channel's edges are HSE06's at r²SCAN's lattice, with the valence edge raised as spin–orbit coupling raises r²SCAN's. The code is our DFT code, but for the channel's lattice and spin–orbit shift and the glass's ε∞, which are VASP's.", "check_against_measurements": {"summary": "This method failed its check, against internal photoemission from one group on 12 channels and photoemission from seven groups on silicon. Between channels, a change in the insulator's conduction edge over the channel's valence edge was 0.68 eV off (root mean square), where 0.5 was allowed and predicting no change gives 0.70. A change of insulator was 0.69 eV off for electrons, against 0.64, and 0.87 for holes, against 0.92. Without silica, both were about twice as far off as predicting no change. Against internal photoemission, the conduction edges of insulators other than silica lay 0.5 eV too low on silicon, on average, and 0.5 eV too high on germanium. Barriers for holes were 0.7 eV too high on average, and Al₂O₃'s and HfO₂'s on silicon 0.9 to 2.3 eV too high. Nine of the alloy channels weren't compared, SiGe among them. The channel's gap, which the barrier for electrons subtracts, is unchecked, as are the density, the permittivity and the bonds.", "properties": {}}, "caveats": ["The potential feels no long-range field, and it sets where the ions near the interface end up, and so the interface's dipole. Melting eight pairs again in r²SCAN moved their mean barriers by up to 0.7 eV, and the standard errors leave that out.", "A stack has a gap if r²SCAN gives it over 0.3 eV at its one k-point. The others are averaged in, and the mean is unsound if they are the majority.", "By our own rule, a cell is partly crystallised if its cations' strongest Bragg peak is over half a perfect crystal's. Glassy ones have 0.15 to 0.4 of it, and some lie between.", "The hybrid's gaps of these glasses can miss those of real films by about 2 eV either way. Silica's is 9.9 eV against a measured 8.9 (Afanas'ev and Stesmans, 2000)."], "against_photoemission": "This very pair wasn't compared. In the check's Al₂Hf₂O₇ on Si, the insulator's conduction edge over the channel's valence edge is 0.76 eV below one group's measured value, and the barrier for holes is 1.77 eV above one group's measured value. In the check's HfO₂ on Si, the insulator's conduction edge over the channel's valence edge is 0.65 eV below the median of 3 series of measurements (whose values span 0.1 eV), and the barrier for holes is 1.12 eV above the median of 6 series of measurements (whose values span 0.6 eV). In the check's Hf₀.₇Si₀.₃O₂ on Si, the insulator's conduction edge over the channel's valence edge is 0.37 eV below the median of 2 series of measurements (whose values span 0.5 eV), and the barrier for holes is 1.20 eV above the median of 2 series of measurements (whose values span 0.6 eV). In the check's Hf₀.₉Si₀.₁O₂ on Si, the insulator's conduction edge over the channel's valence edge is 0.25 eV below one group's measured value, and the barrier for holes is 0.63 eV above one group's measured value. In the check's ZrO₂ on Si, the insulator's conduction edge over the channel's valence edge is 0.57 eV below the median of 3 series of measurements (whose values span 1.0 eV), and the barrier for holes is 0.30 eV above the median of 3 series of measurements (whose values span 0.6 eV). Nitrogen moves the valence edge, and this design may miss by another amount.", "this_stack": {"electron_barrier_ev": 1.298, "hole_barrier_ev": 2.466, "r2scan_gap_at_one_k_point_ev": 0.646}, "mean_of_all_stacks": {"electron_barrier_ev": 0.899, "hole_barrier_ev": 2.864, "percent_with_a_gap": 100.0}, "partly_crystallised": false, "strongest_bragg_peak_of_the_cations": 0.361, "mean_atom_of_the_channel_faces": {"bonds_to_insulator_anions": 1.938, "bonds_to_insulator_cations": 0.0, "bonds_along_the_face": 0.0, "share_with_under_four_bonds": 0.062}, "largest_force_left_ev_angstrom": 0.09, "quench_ps": 13.8, "structure_from_learned_potential": {"lattice_angstrom": [[10.88, 0.0, 0.0], [0.0, 10.88, 0.0], [0.0, 0.0, 29.959]], "sites_fractional": [["Si", 0.9721, 0.9842, 0.4531], ["Si", 0.2622, 0.266, 0.4517], ["Si", 0.0253, 0.505, 0.4576], ["Si", 0.2158, 0.711, 0.439], ["Si", 0.5159, 0.0247, 0.4573], ["Si", 0.7305, 0.2173, 0.4604], ["Si", 0.4758, 0.4667, 0.4611], ["Si", 0.7628, 0.7781, 0.4565], ["Si", 0.1248, 0.3758, 0.406], ["Si", 0.3777, 0.1262, 0.409], ["Si", 0.1215, 0.8808, 0.4089], ["Si", 0.3867, 0.6166, 0.4104], ["Si", 0.6271, 0.3691, 0.4144], ["Si", 0.868, 0.1245, 0.4077], ["Si", 0.6215, 0.8811, 0.4103], ["Si", 0.872, 0.62, 0.4155], ["Si", 0.9968, 0.2495, 0.3632], ["Si", 0.2528, 0.0009, 0.3639], ["Si", 0.995, 0.7447, 0.3653], ["Si", 0.2518, 0.5011, 0.3626], ["Si", 0.5026, 0.2524, 0.3643], ["Si", 0.7467, 0.9986, 0.3625], ["Si", 0.5011, 0.7523, 0.3647], ["Si", 0.7493, 0.4977, 0.3671], ["Si", 0.125, 0.125, 0.3178], ["Si", 0.375, 0.375, 0.3178], ["Si", 0.125, 0.625, 0.3178], ["Si", 0.375, 0.875, 0.3178], ["Si", 0.625, 0.125, 0.3178], ["Si", 0.875, 0.375, 0.3178], ["Si", 0.625, 0.625, 0.3178], ["Si", 0.875, 0.875, 0.3178], ["Si", 0.0, 0.0, 0.2724], ["Si", 0.25, 0.25, 0.2724], ["Si", 0.0, 0.5, 0.2724], ["Si", 0.25, 0.75, 0.2724], ["Si", 0.5, 0.0, 0.2724], ["Si", 0.75, 0.25, 0.2724], ["Si", 0.5, 0.5, 0.2724], ["Si", 0.75, 0.75, 0.2724], ["Si", 0.125, 0.375, 0.227], ["Si", 0.375, 0.125, 0.227], ["Si", 0.125, 0.875, 0.227], ["Si", 0.375, 0.625, 0.227], ["Si", 0.625, 0.375, 0.227], ["Si", 0.875, 0.125, 0.227], ["Si", 0.625, 0.875, 0.227], ["Si", 0.875, 0.625, 0.227], ["Si", 0.0, 0.25, 0.1816], ["Si", 0.25, 0.0, 0.1816], ["Si", 0.0, 0.75, 0.1816], ["Si", 0.25, 0.5, 0.1816], ["Si", 0.5, 0.25, 0.1816], ["Si", 0.75, 0.0, 0.1816], ["Si", 0.5, 0.75, 0.1816], ["Si", 0.75, 0.5, 0.1816], ["Si", 0.125, 0.125, 0.1362], ["Si", 0.375, 0.375, 0.1362], ["Si", 0.125, 0.625, 0.1362], ["Si", 0.375, 0.875, 0.1362], ["Si", 0.625, 0.125, 0.1362], ["Si", 0.875, 0.375, 0.1362], ["Si", 0.625, 0.625, 0.1362], ["Si", 0.875, 0.875, 0.1362], ["Si", 0.0069, 0.994, 0.0882], ["Si", 0.2534, 0.2467, 0.0888], ["Si", 0.998, 0.5069, 0.0927], ["Si", 0.2505, 0.7511, 0.0901], ["Si", 0.4916, 0.007, 0.0896], ["Si", 0.7501, 0.2472, 0.092], ["Si", 0.4974, 0.503, 0.0907], ["Si", 0.7529, 0.7511, 0.0903], ["Si", 0.1221, 0.3793, 0.0506], ["Si", 0.3747, 0.1308, 0.0364], ["Si", 0.1448, 0.8788, 0.0391], ["Si", 0.3686, 0.6222, 0.0442], ["Si", 0.6283, 0.3803, 0.0486], ["Si", 0.8714, 0.1157, 0.0466], ["Si", 0.6203, 0.8764, 0.049], ["Si", 0.8867, 0.6354, 0.0437], ["Si", 0.9754, 0.2717, 0.0104], ["Si", 0.2852, 0.9775, 0.9854], ["Si", 0.0401, 0.733, 0.9957], ["Si", 0.2299, 0.5041, 0.0006], ["Si", 0.5298, 0.2497, 0.9978], ["Si", 0.7184, 0.0201, 0.0017], ["Si", 0.4864, 0.7616, 0.0032], ["Si", 0.7775, 0.4823, 0.0063], ["Zr", 0.7886, 0.7076, 0.5642], ["O", 0.0467, 0.5143, 0.8165], ["Hf", 0.7929, 0.7641, 0.835], ["O", 0.7405, 0.1257, 0.8671], ["Hf", 0.862, 0.2066, 0.6303], ["N", 0.4063, 0.6672, 0.8093], ["O", 0.0059, 0.0502, 0.4994], ["Hf", 0.2296, 0.6125, 0.8199], ["O", 0.3495, 0.8757, 0.7507], ["O", 0.5003, 0.5058, 0.879], ["O", 0.9828, 0.256, 0.5781], ["O", 0.5143, 0.0706, 0.9162], ["Zr", 0.3585, 0.0761, 0.8764], ["Zr", 0.4441, 0.2547, 0.789], ["Zr", 0.5093, 0.5016, 0.6903], ["Zr", 0.4699, 0.8446, 0.8068], ["Zr", 0.7281, 0.7748, 0.7307], ["O", 0.6406, 0.1469, 0.9906], ["Hf", 0.1213, 0.3368, 0.793], ["O", 0.8601, 0.6164, 0.6998], ["O", 0.5108, 0.095, 0.6568], ["O", 0.2779, 0.4261, 0.8185], ["O", 0.444, 0.4241, 0.7483], ["O", 0.4941, 0.8282, 0.5986], ["O", 0.5412, 0.7163, 0.9548], ["O", 0.5043, 0.5047, 0.5111], ["O", 0.6065, 0.6164, 0.7382], ["O", 0.0257, 0.1325, 0.6657], ["O", 0.827, 0.1397, 0.7762], ["N", 0.6546, 0.8321, 0.791], ["O", 0.1246, 0.6054, 0.9786], ["O", 0.7576, 0.0738, 0.6008], ["Hf", 0.3598, 0.7128, 0.6219], ["O", 0.985, 0.2733, 0.8378], ["Zr", 0.0596, 0.6105, 0.9054], ["O", 0.0238, 0.7793, 0.943], ["N", 0.4567, 0.2473, 0.858], ["O", 0.1281, 0.6206, 0.4678], ["Hf", 0.1013, 0.3033, 0.6855], ["O", 0.2528, 0.2041, 0.799], ["Hf", 0.6274, 0.9452, 0.6265], ["N", 0.7416, 0.3304, 0.6007], ["O", 0.4632, 0.3749, 0.6443], ["Hf", 0.1963, 0.0377, 0.6532], ["O", 0.145, 0.6762, 0.7574], ["O", 0.9566, 0.7568, 0.5493], ["O", 0.8741, 0.7065, 0.7787], ["O", 0.5664, 0.173, 0.7428], ["O", 0.231, 0.5496, 0.8873], ["O", 0.1969, 0.2209, 0.4974], ["Zr", 0.2123, 0.0334, 0.7723], ["Zr", 0.8524, 0.4214, 0.5516], ["O", 0.3166, 0.8906, 0.6601], ["Zr", 0.7949, 0.4944, 0.6541], ["O", 0.0473, 0.2157, 0.9682], ["O", 0.3078, 0.1008, 0.7143], ["N", 0.8019, 0.2568, 0.5102], ["Hf", 0.2348, 0.7755, 0.7086], ["Hf", 0.7273, 0.28, 0.7474], ["O", 0.8737, 0.3722, 0.9928], ["O", 0.85, 0.9026, 0.7143], ["O", 0.0138, 0.0822, 0.8888], ["O", 0.2919, 0.4303, 0.9602], ["Hf", 0.664, 0.1799, 0.5523], ["Hf", 0.8687, 0.4493, 0.845], ["O", 0.6813, 0.4029, 0.6999], ["O", 0.0001, 0.4295, 0.9027], ["O", 0.7093, 0.7597, 0.5063], ["Hf", 0.0644, 0.2536, 0.9051], ["O", 0.2633, 0.7985, 0.5674], ["Zr", 0.3514, 0.4018, 0.8957], ["O", 0.2228, 0.974, 0.8405], ["Hf", 0.8937, 0.0792, 0.8356], ["Hf", 0.4738, 0.0239, 0.7191], ["O", 0.4261, 0.9536, 0.4936], ["Hf", 0.9748, 0.5717, 0.7512], ["Zr", 0.5453, 0.5393, 0.7953], ["O", 0.4274, 0.0485, 0.7948], ["O", 0.1114, 0.4376, 0.7334], ["O", 0.381, 0.652, 0.6864], ["N", 0.6194, 0.1204, 0.4835], ["O", 0.8839, 0.6222, 0.8771], ["O", 0.5421, 0.0428, 0.573], ["O", 0.2399, 0.2425, 0.8942], ["O", 0.5069, 0.2816, 0.5648], ["O", 0.7222, 0.9457, 0.9548], ["O", 0.6662, 0.7649, 0.8863], ["Zr", 0.615, 0.2339, 0.8934], ["O", 0.9431, 0.3685, 0.6632], ["O", 0.0278, 0.0184, 0.7882], ["Zr", 0.0898, 0.7858, 0.5916], ["O", 0.3635, 0.3692, 0.4647], ["O", 0.7112, 0.537, 0.5454], ["O", 0.903, 0.8984, 0.8549], ["O", 0.4126, 0.8853, 0.9809], ["O", 0.889, 0.5623, 0.5995], ["O", 0.8035, 0.1709, 0.6939], ["Zr", 0.6542, 0.5765, 0.9026], ["Zr", 0.5493, 0.4683, 0.5764], ["N", 0.9958, 0.4216, 0.5034], ["O", 0.7471, 0.8146, 0.6147], ["O", 0.5976, 0.8915, 0.6933], ["O", 0.1269, 0.9397, 0.713], ["O", 0.2414, 0.2406, 0.6477], ["O", 0.5112, 0.3109, 0.948], ["O", 0.4472, 0.8933, 0.8706], ["O", 0.7235, 0.5435, 0.9618], ["O", 0.2998, 0.0717, 0.5932], ["O", 0.1692, 0.7011, 0.6459], ["Hf", 0.5686, 0.8868, 0.9228], ["O", 0.0767, 0.9463, 0.6146], ["Zr", 0.1041, 0.9154, 0.8892], ["Zr", 0.3898, 0.9432, 0.5575], ["Zr", 0.9386, 0.0537, 0.726], ["O", 0.8774, 0.8735, 0.4624], ["O", 0.3999, 0.564, 0.5912], ["O", 0.617, 0.3503, 0.7983], ["O", 0.1262, 0.7391, 0.8604], ["Hf", 0.0196, 0.2294, 0.5153], ["O", 0.0811, 0.208, 0.7423], ["Hf", 0.4155, 0.2124, 0.6194], ["N", 0.2376, 0.9903, 0.9315], ["O", 0.6268, 0.5658, 0.6354], ["O", 0.7057, 0.5746, 0.8317], ["O", 0.8631, 0.4211, 0.7744], ["O", 0.7351, 0.3898, 0.8875]]}, "structure_after_r2scan": {"lattice_angstrom": [[10.88, 0.0, 0.0], [0.0, 10.88, 0.0], [0.0, 0.0, 29.959]], "sites_fractional": [["Si", 0.9715, 0.9828, 0.451], ["Si", 0.2615, 0.2673, 0.4505], ["Si", 0.0234, 0.505, 0.4563], ["Si", 0.2136, 0.7102, 0.4383], ["Si", 0.5156, 0.0239, 0.456], ["Si", 0.7301, 0.216, 0.4593], ["Si", 0.4743, 0.468, 0.4597], ["Si", 0.763, 0.7775, 0.4552], ["Si", 0.1238, 0.3763, 0.4054], ["Si", 0.3767, 0.1264, 0.4089], ["Si", 0.1218, 0.8809, 0.4081], ["Si", 0.3854, 0.6173, 0.4098], ["Si", 0.6269, 0.3694, 0.4147], ["Si", 0.8678, 0.1246, 0.4068], ["Si", 0.6208, 0.8802, 0.4101], ["Si", 0.8706, 0.6198, 0.415], ["Si", 0.9971, 0.2491, 0.3627], ["Si", 0.2533, 0.0012, 0.3633], ["Si", 0.9943, 0.7435, 0.3648], ["Si", 0.251, 0.5004, 0.3619], ["Si", 0.5023, 0.2524, 0.3642], ["Si", 0.7461, 0.9977, 0.3621], ["Si", 0.5009, 0.752, 0.364], ["Si", 0.7483, 0.4973, 0.3664], ["Si", 0.125, 0.125, 0.3178], ["Si", 0.375, 0.375, 0.3178], ["Si", 0.125, 0.625, 0.3178], ["Si", 0.375, 0.875, 0.3178], ["Si", 0.625, 0.125, 0.3178], ["Si", 0.875, 0.375, 0.3178], ["Si", 0.625, 0.625, 0.3178], ["Si", 0.875, 0.875, 0.3178], ["Si", 0.0, 0.0, 0.2724], ["Si", 0.25, 0.25, 0.2724], ["Si", 0.0, 0.5, 0.2724], ["Si", 0.25, 0.75, 0.2724], ["Si", 0.5, 0.0, 0.2724], ["Si", 0.75, 0.25, 0.2724], ["Si", 0.5, 0.5, 0.2724], ["Si", 0.75, 0.75, 0.2724], ["Si", 0.125, 0.375, 0.227], ["Si", 0.375, 0.125, 0.227], ["Si", 0.125, 0.875, 0.227], ["Si", 0.375, 0.625, 0.227], ["Si", 0.625, 0.375, 0.227], ["Si", 0.875, 0.125, 0.227], ["Si", 0.625, 0.875, 0.227], ["Si", 0.875, 0.625, 0.227], ["Si", 0.0, 0.25, 0.1816], ["Si", 0.25, 0.0, 0.1816], ["Si", 0.0, 0.75, 0.1816], ["Si", 0.25, 0.5, 0.1816], ["Si", 0.5, 0.25, 0.1816], ["Si", 0.75, 0.0, 0.1816], ["Si", 0.5, 0.75, 0.1816], ["Si", 0.75, 0.5, 0.1816], ["Si", 0.125, 0.125, 0.1362], ["Si", 0.375, 0.375, 0.1362], ["Si", 0.125, 0.625, 0.1362], ["Si", 0.375, 0.875, 0.1362], ["Si", 0.625, 0.125, 0.1362], ["Si", 0.875, 0.375, 0.1362], ["Si", 0.625, 0.625, 0.1362], ["Si", 0.875, 0.875, 0.1362], ["Si", 0.0057, 0.9941, 0.088], ["Si", 0.2542, 0.2452, 0.0889], ["Si", 0.998, 0.5067, 0.0925], ["Si", 0.25, 0.7509, 0.0903], ["Si", 0.4924, 0.0058, 0.0893], ["Si", 0.7499, 0.2458, 0.0917], ["Si", 0.4986, 0.5016, 0.0909], ["Si", 0.7526, 0.7519, 0.0898], ["Si", 0.1203, 0.3752, 0.0511], ["Si", 0.3748, 0.1286, 0.0354], ["Si", 0.1424, 0.8764, 0.0386], ["Si", 0.3679, 0.6205, 0.0449], ["Si", 0.6276, 0.3784, 0.0482], ["Si", 0.8694, 0.114, 0.0456], ["Si", 0.6205, 0.8771, 0.0475], ["Si", 0.8848, 0.6341, 0.0429], ["Si", 0.9749, 0.2693, 0.0098], ["Si", 0.2839, 0.9736, 0.985], ["Si", 0.0395, 0.7283, 0.9954], ["Si", 0.228, 0.5012, 0.0025], ["Si", 0.5289, 0.2491, 0.9972], ["Si", 0.716, 0.0222, 0.9993], ["Si", 0.4848, 0.7592, 0.0036], ["Si", 0.7779, 0.4785, 0.0062], ["Zr", 0.7859, 0.7056, 0.5633], ["O", 0.0448, 0.5059, 0.8158], ["Hf", 0.7923, 0.7558, 0.8351], ["O", 0.7384, 0.1176, 0.8663], ["Hf", 0.863, 0.2012, 0.6289], ["N", 0.4059, 0.6612, 0.8082], ["O", 0.0091, 0.0492, 0.4969], ["Hf", 0.23, 0.603, 0.8194], ["O", 0.3483, 0.8696, 0.751], ["O", 0.4969, 0.503, 0.8799], ["O", 0.9833, 0.251, 0.5771], ["O", 0.5085, 0.0648, 0.9169], ["Zr", 0.3562, 0.0709, 0.8762], ["Zr", 0.4428, 0.2512, 0.7892], ["Zr", 0.5084, 0.4959, 0.6882], ["Zr", 0.4695, 0.8391, 0.8068], ["Zr", 0.7294, 0.7693, 0.7299], ["O", 0.6432, 0.1517, 0.9855], ["Hf", 0.1189, 0.3299, 0.7918], ["O", 0.8616, 0.6106, 0.699], ["O", 0.5063, 0.0925, 0.6572], ["O", 0.2763, 0.4211, 0.8135], ["O", 0.4462, 0.4204, 0.7465], ["O", 0.4912, 0.8299, 0.5975], ["O", 0.5411, 0.7116, 0.9555], ["O", 0.5026, 0.5089, 0.5097], ["O", 0.6075, 0.6113, 0.7357], ["O", 0.0269, 0.1278, 0.6651], ["O", 0.8252, 0.1334, 0.7755], ["N", 0.6536, 0.8233, 0.7907], ["O", 0.1234, 0.6002, 0.9788], ["O", 0.7537, 0.0714, 0.6], ["Hf", 0.3591, 0.7132, 0.6218], ["O", 0.9829, 0.2646, 0.8372], ["Zr", 0.0605, 0.5997, 0.9053], ["O", 0.023, 0.7726, 0.9423], ["N", 0.4586, 0.2411, 0.8582], ["O", 0.1262, 0.6202, 0.4669], ["Hf", 0.1014, 0.2979, 0.6843], ["O", 0.2505, 0.1962, 0.7998], ["Hf", 0.623, 0.9444, 0.6262], ["N", 0.7424, 0.3265, 0.5997], ["O", 0.4622, 0.3704, 0.6418], ["Hf", 0.1985, 0.0325, 0.6535], ["O", 0.1447, 0.6681, 0.7572], ["O", 0.9534, 0.7556, 0.5491], ["O", 0.8719, 0.7003, 0.7782], ["O", 0.5635, 0.1692, 0.7424], ["O", 0.2297, 0.5346, 0.8864], ["O", 0.1951, 0.2216, 0.4959], ["Zr", 0.2111, 0.0266, 0.7725], ["Zr", 0.8529, 0.419, 0.5506], ["O", 0.3202, 0.8872, 0.6615], ["Zr", 0.7951, 0.4883, 0.6532], ["O", 0.046, 0.2126, 0.9673], ["O", 0.3049, 0.0934, 0.7146], ["N", 0.8017, 0.2544, 0.5092], ["Hf", 0.2342, 0.7688, 0.7092], ["Hf", 0.7243, 0.2728, 0.7464], ["O", 0.8751, 0.3705, 0.9914], ["O", 0.8504, 0.8981, 0.7136], ["O", 0.014, 0.0746, 0.888], ["O", 0.2906, 0.4268, 0.9624], ["Hf", 0.663, 0.1779, 0.5511], ["Hf", 0.8661, 0.4409, 0.8451], ["O", 0.6809, 0.3961, 0.6985], ["O", 0.9989, 0.4206, 0.9016], ["O", 0.7092, 0.7579, 0.5051], ["Hf", 0.0652, 0.2455, 0.9045], ["O", 0.26, 0.7972, 0.5677], ["Zr", 0.3564, 0.3939, 0.8997], ["O", 0.2226, 0.9647, 0.8405], ["Hf", 0.893, 0.0729, 0.835], ["Hf", 0.4714, 0.0184, 0.7188], ["O", 0.4265, 0.9514, 0.4923], ["Hf", 0.9728, 0.5654, 0.7511], ["Zr", 0.5471, 0.5364, 0.7931], ["O", 0.4272, 0.0437, 0.7943], ["O", 0.1085, 0.4311, 0.7322], ["O", 0.3817, 0.6475, 0.6855], ["N", 0.6194, 0.1189, 0.4821], ["O", 0.8848, 0.6146, 0.8764], ["O", 0.533, 0.0488, 0.5739], ["O", 0.2411, 0.2382, 0.8947], ["O", 0.5068, 0.2827, 0.562], ["O", 0.7209, 0.947, 0.9523], ["O", 0.6646, 0.7588, 0.886], ["Zr", 0.6157, 0.2233, 0.8949], ["O", 0.9436, 0.3631, 0.6612], ["O", 0.0264, 0.0129, 0.7877], ["Zr", 0.0867, 0.78, 0.5922], ["O", 0.3641, 0.3685, 0.4642], ["O", 0.7116, 0.5337, 0.5434], ["O", 0.9029, 0.8915, 0.8534], ["O", 0.4104, 0.8803, 0.9794], ["O", 0.8876, 0.5599, 0.5987], ["O", 0.8051, 0.1675, 0.693], ["Zr", 0.6516, 0.571, 0.9029], ["Zr", 0.5481, 0.4671, 0.5746], ["N", 0.9938, 0.4195, 0.5017], ["O", 0.7415, 0.8139, 0.6134], ["O", 0.598, 0.8894, 0.6928], ["O", 0.1262, 0.9324, 0.713], ["O", 0.2441, 0.2346, 0.6478], ["O", 0.5046, 0.3114, 0.9476], ["O", 0.4484, 0.8894, 0.8702], ["O", 0.7214, 0.537, 0.9615], ["O", 0.296, 0.0664, 0.5928], ["O", 0.1697, 0.6987, 0.6466], ["Hf", 0.5666, 0.8807, 0.923], ["O", 0.0765, 0.9395, 0.6157], ["Zr", 0.1025, 0.9063, 0.8892], ["Zr", 0.3862, 0.9408, 0.5557], ["Zr", 0.9391, 0.0495, 0.7255], ["O", 0.8763, 0.8737, 0.4619], ["O", 0.402, 0.5661, 0.5909], ["O", 0.615, 0.3469, 0.7971], ["O", 0.1278, 0.7287, 0.861], ["Hf", 0.018, 0.2274, 0.514], ["O", 0.0811, 0.2024, 0.7415], ["Hf", 0.4166, 0.2067, 0.6167], ["N", 0.2358, 0.9849, 0.9309], ["O", 0.6283, 0.5604, 0.634], ["O", 0.7049, 0.5674, 0.8316], ["O", 0.8611, 0.4146, 0.774], ["O", 0.732, 0.3816, 0.8872]]}, "definitions": "The barrier for holes is the channel's valence edge less the insulator's, and that for electrons is the insulator's conduction edge less the channel's. By our own rule, the glass's valence edge passes over one filled level for every 20 anions, which in oxides usually puts it 0.2 to 0.7 eV under the highest, and with nitrogen can put it further. Its conduction edge passes over up to as many empty levels that are spread over fewer than ten atoms.", "run_times": ["r²SCAN and HSE06 on the channel's crystal in our DFT code (8 atoms): 26 s on 16 vCPUs (Intel Xeon).", "melt, quench and vibrations of the glass with PET-MAD, 6 runs (99 atoms): 913 to 2,389 s each on 4 vCPUs (AMD EPYC, Intel Xeon).", "r²SCAN relaxation of the glass in our DFT code, 6 runs (99 atoms): 178 to 610 s each on 16 vCPUs (Intel Xeon).", "levels of the glass in our DFT code, once with HSE06 and twice with dielectric-dependent PBE0, 6 runs (99 atoms): 324 to 1,142 s each on 16 vCPUs (AMD EPYC, Intel Xeon).", "melt and quench of the insulator on the channel with PET-MAD, 10 runs (214 atoms): 568 to 1,308 s each on 16 vCPUs (AMD EPYC, Intel Xeon).", "r²SCAN relaxation of the stack in our DFT code, 10 runs (214 atoms): 130 to 380 s each on 16 vCPUs (AMD EPYC, Intel Xeon)."]}